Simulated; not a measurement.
{"formula": "SrAl2O(BO3)2", "space_group": "R32", "property": "band gap under pressure", "method": {"name": "r²SCAN, from cells of slightly less and more volume with the shape and atoms relaxed, at 0 K", "program": "dft", "known_error": "In our tests of r²SCAN on nine mostly stiff crystals without moments, the gap's dE/d ln V was on average 1.0 eV from the measured one and its dE/dP 7 meV per GPa, though a soft crystal's error per GPa can be many times that."}, "notes": ["The remaining notes are on the crystal's structure and ground state.", "The gap in r²SCAN is typically 20 to 30% too narrow, by our tests."], "caution": "Some of these results are doubtful; see the notes after them.", "structure": {"cell": {"a": 4.903, "c": 24.115}, "sites": [["Sr", "3a", 0, 0, 0], ["Al", "6c", 0, 0, 0.4304], ["B", "6c", 0, 0, 0.2651], ["O", "3b", 0, 0, 0.5], ["O", "18f", 0.0293, 0.4211, 0.9342]], "relaxed_in": "r²SCAN", "starting_structure": "a calculated one from the Open Quantum Materials Database"}, "values": {"gap_slope_with_pressure_meV_per_GPa": 34.0, "gap_slope_with_log_volume_eV": -3.46, "least_direct_gap_slope_with_log_volume_eV": -3.54, "hydrostatic_bulk_modulus_GPa": 102}, "ground_state": {"method": "r²SCAN", "program": "dft", "energy_above_hull_meV_per_atom": 23, "band_gap_eV": 5.28, "magnetic_order": "none"}, "notes_on_the_results": {"notes": ["With 2% less and more volume (steps of 0.02 in ln V), and the shape and atoms relaxed, the pressure changes by +2.13 and −1.94 GPa, which is a bulk modulus of 102 GPa. Each 1% of volume changes a by 0.29% and c by 0.42%.", "The r²SCAN gap changes by +67 meV when squeezed and by −71 meV when stretched, so dE/d ln V is −3.46 eV and dE/dP is 34.0 meV per GPa.", "The least direct gap changes by +69 meV when squeezed and by −73 meV when stretched, so its dE/d ln V is −3.54 eV and its dE/dP is 34.9 meV per GPa.", "Its elastic constants didn't settle whether the structure is mechanically stable, and these results are for it with its symmetry kept."]}, "run_times": {"this_property": ["r²SCAN relaxation in a fixed cell, 5 runs (12 atoms, 256 k-points): from 8 s (2 steps) to 13 s (5 steps) on 16 vCPUs (AMD EPYC), summing to 49 s.", "r²SCAN single point with band energies, 3 runs (12 atoms, 64 k-points, bands at 26 k-points): 8 to 10 s each on 4 vCPUs (AMD EPYC), summing to 27 s.", "Together these used 15 vCPU-minutes."]}}